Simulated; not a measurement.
{"defect": "Sn in place of In", "place": "6.3 Å into the amorphous In₃GaZn₂O₈ from interface 2, amorphous In₃GaZn₂O₈ over amorphous HfO₂", "stack": "amorphous HfO₂ on amorphous In₃GaZn₂O₈", "series": ["Sn on the In site of amorphous In₃GaZn₂O₈ in a stack of amorphous HfO₂ on amorphous In₃GaZn₂O₈, by its depth at interface 2, amorphous In₃GaZn₂O₈ over amorphous HfO₂"], "model": "The clean cell has 260 atoms and is 11.0 × 11.0 Å in the plane. It repeats 14 Å of amorphous In₃GaZn₂O₈ and 12 Å of amorphous HfO₂, with no vacuum. The periodic stack has 14 Å of amorphous In₃GaZn₂O₈ and 12 Å of amorphous HfO₂, with two abrupt interfaces and no hydrogen. Both glasses were melted and quenched together, with walls to keep their cations from mixing, on the learned potential NEP89, and then annealed on the learned potential PET-MAD, while a restraint kept the layers from polarising along the normal. This one was chosen from 8 that r²SCAN relaxed, by their energies, gaps, built-in fields and odd coordinations. It was quenched as InGaZnO₄, and In then replaced half of the Ga, evenly in depth and on the sites with more neighbours. r²SCAN aged it by keeping whichever of 812 local disturbances lowered it, and relaxed its atoms and its period at a fixed area. The glass rearranged on that replacement, with atoms moving by up to 2.3 Å, so a site may have other neighbours than in the InGaZnO₄ stack. The disorder of so small a cell leaves a built-in field of about 0.4 V/nm in the amorphous In₃GaZn₂O₈, in r²SCAN. It is one model of many possible local structures.", "method": "Plane-wave PAW DFT in our DFT code, with waves that fade out about a cutoff of 510 eV and end at 561, the one k-point (¼, ¼, ¼) and 0.01 eV of Gaussian smearing. The meta-GGA r²SCAN and the screened hybrid HSE06 each relaxed all the atoms, at a fixed lattice. The learned potential PET-MAD, which knows no charge, relaxed 42 starts near this site and proposed 10 forms. Rough neutral single points, and then the relaxed states' orbitals, suggested which charges could be stable with the Fermi level between about -0.3 and 2.5 eV on HSE06's scale below. No charge past ±4 was tried, nor past ±2 in a cell that differs from the clean one only by an O atom or an added H. r²SCAN relaxed the likeliest forms, and some that were built by rule, with the charge +1 or 0. In each charge that it held, it also relaxed any new form among the lowest two that another learned potential found from those forms and 32 or more distortions. That search had two rounds, whose starts and forms are counted together, repeats included. The second had more and other distortions, and handed up to twice as many forms to r²SCAN. HSE06 relaxed the lowest of them and further starts, with the charge +1 or 0. Each charge's lowest state was then solved again, in every functional, with a free spin and a search for lower electronic states. A charge counts only if it stays at the defect. Its periodic images are removed by this study's own solution of Komsa and Pasquarello's model, with a Gaussian charge and a fitted dipole between layers of calculated permittivity, lined up at the far atoms. As a check, HSE06 relaxed each state again in a cell of twice the area, without that search. A layer's band edges are calculated apart, in the same functional on a k-mesh, and lined up by the potential at its inner atoms. They are the bulk material's, and lack a thin layer's confinement, though a monolayer's are those of the lone sheet. A crystal's have r²SCAN's shift from spin–orbit coupling, which nothing else has, and a glass's lie in the tails of its bands. No energy has vibrations or temperature.", "known_errors": "Against 10 measured levels of dangling bonds at Si and SiC under SiO₂, HSE06 was 0.58 eV off on average (28% of the gap). That failed our check, as it did no better between like cases than predicting no change. On Si its +1/0 levels were on average 0.31 eV too low (28%), and its 0/−1 levels 0.13 eV too high (12%). On SiC those of a C adatom over a second-layer C, which may not be the measured centre, were 2.01 eV too high (62%). Against 46 measured levels of main-group defects in bulk crystals, placed in the middle of such stacks' channels, HSE06 gave a value for 43, and was 0.13 eV off on average (7% of the gap). That missed our marks, but beat predicting no change between like cases. Against 24 measured levels of transition metals placed likewise, HSE06 was 0.18 eV off on average (13% of the gap). That passed our check. Against 9 measured levels in insulators, which are less surely assigned, HSE06 gave a value for 7, and was 0.54 eV off on average (8% of the insulator's calculated gap), mostly too low. That missed our marks, but beat predicting no change between like cases. Against 36 measured valence offsets at insulators, HSE06 was 0.73 eV off on average (36% of their size), mostly too low. That missed our marks, but beat predicting no change between like cases. HSE06's isotropic hyperfine couplings were a median of 22% from 9 measured ones. That missed our marks, but beat predicting no change between like cases. A 4×4 k-mesh moved r²SCAN's formation energies of seven defects by up to 0.03 eV (about 1%) in a stack on Si that is 12 Å wide, and a Si vacancy's by 0.18 eV (about 5%) in one of 11 Å. The search for forms had one round unless the method says two, and it can miss a lower one, above all in a glass. After one round, a harder search put some charge over 0.1 eV lower in r²SCAN in 18 of 70 random defects, by 0.55 eV on average (19% of those formation energies) and up to 1.3. After two, a third round did so in 8 of 50 others, by 0.47 eV on average (23% of those formation energies) and up to 1.0. A state with fewer than two unpaired electrons had our DFT code's light search for lower electronic states, and its standard one lowered none of 180 such states. In 139 defects, VASP's r²SCAN levels on the same structures differed by 0.02 eV on average (0.8% of the first layer's HSE06 gap).", "notes": ["None of the other charges that were tried gave HSE06 a deep level in that range. This cell can't show a shallow level."], "conventions": "Edges, levels and orbitals count from each functional's own valence edge of amorphous In₃GaZn₂O₈, where that layer comes nearest to the defect. A formation energy has the Fermi level there, and exchanges atoms with grey Sn and tetragonal In. A solid element has its r²SCAN structure, a dense k-mesh, and no spin unless it's Cr, Mn, Fe, Co or Ni. A hybrid's energy for a metal is a doubtful zero, as the program often warned there of an unstable state, and its search lowered Co and Ni by 0.1 to 0.3 eV an atom. Atoms keep their numbers in the clean stack. The near atoms' places count from the defect's centre, with z across the layers. Each is at its periodic image nearest that, so a bond may cross the cell's edge. An IAO charge is an atom's charge in our DFT code's intrinsic atomic orbitals.", "the_site_in_the_clean_stack_in_HSE06": {"atoms": [{"atom": "In25", "bonds_angstrom": ["O 2.091", "O 2.120", "O 2.134", "O 2.192", "O 2.212"], "iao_charge": 1.22}]}, "band_edges_eV": {"HSE06": {"amorphous In₃GaZn₂O₈": {"valence": 0.0, "conduction": 2.26}, "amorphous HfO₂": {"valence": -0.22, "conduction": 5.34}}, "HISS": {"amorphous In₃GaZn₂O₈": {"valence": 0.0, "conduction": 3.19}, "amorphous HfO₂": {"valence": -0.23, "conduction": 6.13}}, "TASK": {"amorphous In₃GaZn₂O₈": {"valence": 0.0, "conduction": 2.07}, "amorphous HfO₂": {"valence": -0.4, "conduction": 4.91}}, "r²SCAN": {"amorphous In₃GaZn₂O₈": {"valence": 0.0, "conduction": 1.18}, "amorphous HfO₂": {"valence": -0.32, "conduction": 4.13}}}, "lowest held charges as the Fermi level rises through the gap of amorphous In₃GaZn₂O₈": {"HSE06": ["+1"], "HISS": ["+1"], "TASK": ["+1"], "r²SCAN": ["+1"]}, "charge_states": [{"charge": "+1", "formation_energy_eV": {"HSE06": -2.1, "HISS": -2.49, "r²SCAN": -1.12}, "in_HSE06": {"net_spin_moment_mu_B": 0, "atoms": [{"atom": "Sn261", "bonds_angstrom": {"O245": 2.017, "O66": 2.029, "O240": 2.042, "O116": 2.074, "O65": 2.083}, "iao_charge": 1.74}], "new_bonds_angstrom": {"O65–Sn261": 2.08, "O66–Sn261": 2.03, "O116–Sn261": 2.07, "O240–Sn261": 2.04, "O245–Sn261": 2.02}, "largest_move_of_a_host_atom_angstrom": {"within 5 Å": 0.17, "beyond": 0.06}, "included_correction_for_periodic_images_eV": 0.05, "near_atoms_angstrom": {"Sn261": [0.0, 0.0, 0.0], "O245": [1.85, 0.27, -0.75], "O66": [-0.57, 1.28, 1.47], "O240": [-0.84, 0.35, -1.83], "O116": [-1.81, -0.98, 0.26], "O65": [1.15, -0.76, 1.56], "O118": [0.33, -2.52, -0.59], "Ga17": [2.75, -0.59, 0.67], "Zn56": [-1.16, -2.89, 0.7], "In37": [-2.57, -0.84, -1.78], "Zn48": [0.56, 0.98, 3.06], "In30": [-2.34, -0.49, 2.29], "O69": [0.37, 3.07, -1.57], "O83": [-1.1, -2.23, 2.57], "Zn54": [2.67, -0.11, -2.43], "In36": [-1.48, 2.44, -2.29], "In6": [0.03, -2.68, -2.66]}}, "change of HSE06's formation energy in a cell of twice the area, eV": 0.01, "higher_forms_without_the_electronic_search": {"HSE06": [{"eV_higher": 0.16, "net_spin_moment_mu_B": 0, "new_bonds_angstrom": {"In6–O240": 2.31, "In36–O222": 2.32, "Zn49–O99": 2.21, "O65–Sn261": 2.32, "O66–Sn261": 2.07, "O116–Sn261": 2.08, "O220–Sn261": 2.1, "O240–Sn261": 2.11, "O245–Sn261": 2.04}, "broken_bonds_angstrom": {"Ga18–O220": 3.77, "In36–O240": 3.22, "In39–O102": 2.69}}], "r²SCAN": [{"eV_higher": 0.2, "net_spin_moment_mu_B": 0, "new_bonds_angstrom": {"In6–O240": 2.32, "O65–Sn261": 2.3, "O66–Sn261": 2.08, "O116–Sn261": 2.11, "O220–Sn261": 2.14, "O240–Sn261": 2.11, "O245–Sn261": 2.07}, "broken_bonds_angstrom": {"Ga18–O220": 3.74, "In36–O240": 3.2}}]}}], "charges_tried_and_not_held": {"HSE06": {"0": "an electron lay in the stack's own empty states, wholly or in part"}, "r²SCAN": {"0": "an electron lay in the stack's own empty states, wholly or in part"}}, "agreement_of_the_functionals": {"formation_energies_of_one_sign": "1 of 1"}, "run_times": ["r²SCAN relaxation in our DFT code (260 atoms): 135 s on 16 vCPUs (AMD EPYC).", "search of the defect's forms with the learned potential PET-MAD, 2 runs (260 atoms): 121 to 171 s each on 16 vCPUs (Intel Xeon).", "r²SCAN single point with a search for lower states in our DFT code (260 atoms): 209 s on 32 vCPUs (AMD EPYC).", "r²SCAN rough single points on the proposed forms in our DFT code, 2 runs (260 atoms): 58 to 237 s each on 16 vCPUs (Intel Xeon 6975P-C).", "r²SCAN relaxation in our DFT code, 6 runs (260 atoms): 13 to 29 s each on one H100.", "relaxations with a learned potential, and not DFT, 2 runs (260 atoms): 12 to 16 s each on one shared H100.", "r²SCAN single point with a search for lower states in our DFT code (260 atoms): 19 s on one H100.", "HSE06 relaxation in our DFT code (260 atoms): 35 s on one H200.", "HSE06 single point with a search for lower states in our DFT code (260 atoms): 1,199 s on 32 vCPUs (AMD EPYC).", "HSE06 relaxation in our DFT code, 5 runs (260 to 520 atoms): 35 to 60 s each on one H100.", "HSE06 single point with a search for lower states in our DFT code (260 atoms): 67 s on one H100.", "HISS single point with a search for lower states in our DFT code (260 atoms): 83 s on one H100.", "HISS single point with a search for lower states in our DFT code (260 atoms): 1,479 s on 32 vCPUs (AMD EPYC).", "TASK single point with a search for lower states in our DFT code (260 atoms): 25 s on one H100.", "TASK single point with a search for lower states in our DFT code (260 atoms): 177 s on 32 vCPUs (AMD EPYC)."]}